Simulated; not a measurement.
{"material": "Si₀.₇₅Ge₀.₂₅/Si₀.₃₇₅Ge₀.₆₂₅ on Si₀.₇₅Ge₀.₂₅(001)", "family": "junctions of silicon, germanium and tin", "design": {"substrate": "Si0.75Ge0.25", "face": "001", "first": "Si0.75Ge0.25", "second": "Si0.375Ge0.625"}, "junction": "Si₀.₇₅Ge₀.₂₅/Si₀.₃₇₅Ge₀.₆₂₅ on Si₀.₇₅Ge₀.₂₅(001)", "substrate": "Si0.75Ge0.25", "face": "001", "method": "VASP. Each layer is strained to the substrate's lattice and relaxed in r²SCAN+rVV10. Its band edges are HSE06's, plus the shift that spin–orbit coupling gives the valence edge in r²SCAN. A superlattice of the two, relaxed in r²SCAN, lines them up. An alloy's conduction edge is the centre of its lowest unfolded valley. Its valence edge comes from the centre of its cell's three top levels, split again by the standard three-band formula, with its parents' calculated splitting under this strain and the cell's own strength of spin–orbit coupling.", "check_against_measurements": {"summary": "Against 19 measured junctions on (001), the barrier for holes missed by 0.10 eV on average, which passed narrowly. Most were measured by only one laboratory each, 17 have pure silicon as one side, and only three differ in tin, by up to 10%. The four barriers for electrons all join silicon to alloys with at most 35% germanium, so those in germanium-rich or tin alloys are unchecked, as are junctions of germanium with its tin alloys, the (110) face and the gaps.", "properties": {"barrier for holes": {"bar": "met", "least_change_taken_as_resolved": "0.2 eV"}, "barrier for electrons": {"bar": "missed, with only four measured junctions against the six needed, though those were 0.05 eV off on average", "least_change_taken_as_resolved": "0.2 eV"}}}, "limits": "The atoms are at rest and the interfaces abrupt. Each layer is taken as coherent and uniform, whether or not it could be grown so. This method's gaps are mostly too small, by up to about 0.3 eV in cubic III–V compounds, 0.5 in cubic II–VI ones and 0.9 in ZnO, so it can close a narrow gap that is really open. Against the centre of the top levels in cells of 256 atoms, in r²SCAN without spin–orbit coupling, an alloy's valence edge was mostly within 0.04 eV, but up to 0.12 too low in alloys of very unlike anions, whose highest, partly localised level lay up to 0.18 above it. The small cell also mixes the valleys, so the conduction edge can lie 0.3 eV above the cell's lowest level, and is then uncertain by about 0.1.", "definition": "A barrier is the step in energy that a carrier meets in passing from the first layer into the second, as the mean of the superlattice's two interfaces. For electrons it is the second layer's conduction edge less the first's, and for holes the first layer's valence edge less the second's.", "barriers_eV": {"HSE06": {"electrons": 0.183, "holes": -0.359}, "HSE06 with spin–orbit coupling": {"electrons": 0.183, "holes": -0.389}}, "alignment_as_calculated": "of type II, with electrons in the first layer and holes in the second, whose edges lie 0.63 eV apart, though its smaller barrier is near enough to zero for the method's error to change the type", "first_layer": {"material": "Si0.75Ge0.25", "cell": "one special quasirandom structure of 32 atoms", "unstrained_a_by_Vegards_law_A": 5.486, "mean_strain_in_plane_percent": 0.0, "strain_along_growth_axis_percent": -0.18, "mean_tensile_stress_in_plane_GPa": 0.2, "mean_bond_lengths_A": {"Ge–Ge": 2.429, "Si–Ge": 2.39, "Si–Si": 2.358}, "band_gap_eV": {"HSE06": 1.059, "HSE06 with spin–orbit coupling": 1.02}, "HSE06_valleys_above_conduction_edge_eV": {"Δ": [0.03, 0.04, 0.0], "X": [0.12, 0.16, 0.09], "L": [0.78, 0.79, 0.78, 0.79], "Γ": [2.09]}, "splitting_of_top_two_valence_bands_from_its_parents_under_this_strain_eV": 0.0, "small_cells_own_highest_level_above_the_valence_edge_eV": 0.005, "structure_before_relaxing": {"cell_A": [[7.758, 0.0, 0.0], [0.0, 7.758, 0.0], [0.0, 0.0, 10.972]], "symbols": ["Si", "Si", "Si", "Ge", "Ge", "Si", "Si", "Si", "Si", "Si", "Si", "Si", "Ge", "Si", "Ge", "Si", "Si", "Si", "Si", "Si", "Ge", "Si", "Si", "Si", "Si", "Ge", "Ge", "Si", "Si", "Ge", "Si", "Si"], "positions_A": [[0.0, 0.0, 0.686], [1.94, 0.0, 2.057], [1.94, 1.94, 3.429], [0.0, 1.94, 4.8], [0.0, 0.0, 6.172], [1.94, 0.0, 7.543], [1.94, 1.94, 8.915], [0.0, 1.94, 10.286], [0.0, 3.879, 0.686], [1.94, 3.879, 2.057], [1.94, 5.819, 3.429], [0.0, 5.819, 4.8], [0.0, 3.879, 6.172], [1.94, 3.879, 7.543], [1.94, 5.819, 8.915], [0.0, 5.819, 10.286], [3.879, 0.0, 0.686], [5.819, 0.0, 2.057], [5.819, 1.94, 3.429], [3.879, 1.94, 4.8], [3.879, 0.0, 6.172], [5.819, 0.0, 7.543], [5.819, 1.94, 8.915], [3.879, 1.94, 10.286], [3.879, 3.879, 0.686], [5.819, 3.879, 2.057], [5.819, 5.819, 3.429], [3.879, 5.819, 4.8], [3.879, 3.879, 6.172], [5.819, 3.879, 7.543], [5.819, 5.819, 8.915], [3.879, 5.819, 10.286]]}, "structure_after_relaxing": {"cell_A": [[7.758, 0.0, 0.0], [0.0, 7.758, 0.0], [0.0, 0.0, 10.953]], "symbols": ["Si", "Si", "Si", "Ge", "Ge", "Si", "Si", "Si", "Si", "Si", "Si", "Si", "Ge", "Si", "Ge", "Si", "Si", "Si", "Si", "Si", "Ge", "Si", "Si", "Si", "Si", "Ge", "Ge", "Si", "Si", "Ge", "Si", "Si"], "positions_A": [[0.004, 0.008, 0.691], [1.947, -0.003, 2.044], [1.967, 1.939, 3.381], [0.002, 1.931, 4.744], [0.004, -0.018, 6.189], [1.944, 0.024, 7.559], [1.944, 1.939, 8.907], [0.011, 1.937, 10.267], [0.024, 3.873, 0.664], [1.943, 3.882, 2.037], [1.944, 5.82, 3.403], [0.031, 5.826, 4.774], [0.025, 3.896, 6.16], [1.967, 3.855, 7.538], [1.947, 5.819, 8.914], [-0.016, 5.822, 10.293], [3.875, 0.003, 0.685], [5.811, 0.023, 2.03], [5.79, 1.919, 3.407], [3.874, 1.955, 4.767], [3.875, 0.006, 6.167], [5.814, -0.003, 7.576], [5.816, 1.92, 8.933], [3.87, 1.933, 10.272], [3.856, 3.877, 0.659], [5.816, 3.854, 2.023], [5.815, 5.84, 3.431], [3.848, 5.802, 4.793], [3.855, 3.872, 6.14], [5.789, 3.883, 7.554], [5.812, 5.839, 8.94], [3.896, 5.826, 10.298]]}}, "second_layer": {"material": "Si0.375Ge0.625", "cell": "one special quasirandom structure of 32 atoms", "unstrained_a_by_Vegards_law_A": 5.568, "mean_strain_in_plane_percent": -1.47, "strain_along_growth_axis_percent": 0.82, "mean_tensile_stress_in_plane_GPa": -2.2, "mean_bond_lengths_A": {"Ge–Ge": 2.424, "Si–Ge": 2.383, "Si–Si": 2.351}, "band_gap_eV": {"HSE06": 0.883, "HSE06 with spin–orbit coupling": 0.814}, "HSE06_valleys_above_conduction_edge_eV": {"Δ": [0.0, 0.0, 0.18], "X": [0.13, 0.12, 0.27], "L": [0.41, 0.38, 0.41, 0.42], "Γ": [1.35]}, "splitting_of_top_two_valence_bands_from_its_parents_under_this_strain_eV": 0.09, "small_cells_own_highest_level_above_the_valence_edge_eV": -0.001, "structure_before_relaxing": {"cell_A": [[7.758, 0.0, 0.0], [0.0, 7.758, 0.0], [0.0, 0.0, 11.292]], "symbols": ["Si", "Ge", "Ge", "Ge", "Ge", "Ge", "Si", "Ge", "Si", "Ge", "Si", "Ge", "Ge", "Ge", "Ge", "Ge", "Si", "Si", "Si", "Ge", "Ge", "Ge", "Ge", "Si", "Si", "Ge", "Ge", "Si", "Ge", "Si", "Ge", "Si"], "positions_A": [[0.0, 0.0, 0.706], [1.94, 0.0, 2.117], [1.94, 1.94, 3.529], [0.0, 1.94, 4.94], [0.0, 0.0, 6.352], [1.94, 0.0, 7.764], [1.94, 1.94, 9.175], [0.0, 1.94, 10.587], [0.0, 3.879, 0.706], [1.94, 3.879, 2.117], [1.94, 5.819, 3.529], [0.0, 5.819, 4.94], [0.0, 3.879, 6.352], [1.94, 3.879, 7.764], [1.94, 5.819, 9.175], [0.0, 5.819, 10.587], [3.879, 0.0, 0.706], [5.819, 0.0, 2.117], [5.819, 1.94, 3.529], [3.879, 1.94, 4.94], [3.879, 0.0, 6.352], [5.819, 0.0, 7.764], [5.819, 1.94, 9.175], [3.879, 1.94, 10.587], [3.879, 3.879, 0.706], [5.819, 3.879, 2.117], [5.819, 5.819, 3.529], [3.879, 5.819, 4.94], [3.879, 3.879, 6.352], [5.819, 3.879, 7.764], [5.819, 5.819, 9.175], [3.879, 5.819, 10.587]]}, "structure_after_relaxing": {"cell_A": [[7.758, 0.0, 0.0], [0.0, 7.758, 0.0], [0.0, 0.0, 11.227]], "symbols": ["Si", "Ge", "Ge", "Ge", "Ge", "Ge", "Si", "Ge", "Si", "Ge", "Si", "Ge", "Ge", "Ge", "Ge", "Ge", "Si", "Si", "Si", "Ge", "Ge", "Ge", "Ge", "Si", "Si", "Ge", "Ge", "Si", "Ge", "Si", "Ge", "Si"], "positions_A": [[-0.025, 0.002, 0.729], [1.95, -0.031, 2.078], [1.943, 1.944, 3.484], [-0.035, 1.941, 4.878], [0.005, 0.003, 6.32], [1.952, 0.028, 7.754], [1.969, 1.937, 9.169], [0.022, 1.939, 10.553], [0.003, 3.879, 0.713], [1.951, 3.911, 2.075], [1.968, 5.814, 3.505], [0.023, 5.816, 4.884], [-0.026, 3.876, 6.339], [1.951, 3.853, 7.754], [1.966, 5.823, 9.174], [-0.012, 5.82, 10.576], [3.904, 0.004, 0.683], [5.808, 0.023, 2.073], [5.814, 1.915, 3.456], [3.913, 1.941, 4.877], [3.874, -0.024, 6.285], [5.807, -0.008, 7.73], [5.788, 1.966, 9.139], [3.859, 1.94, 10.552], [3.877, 3.876, 0.666], [5.808, 3.853, 2.071], [5.79, 5.843, 3.479], [3.858, 5.816, 4.883], [3.905, 3.902, 6.305], [5.807, 3.886, 7.73], [5.792, 5.792, 9.145], [3.891, 5.82, 10.574]]}}, "superlattice_before_relaxing": {"cell_A": [[7.758, 0.0, 0.0], [0.0, 7.758, 0.0], [0.0, 0.0, 33.27]], "symbols": ["Si", "Si", "Si", "Ge", "Ge", "Si", "Si", "Si", "Si", "Si", "Si", "Si", "Ge", "Si", "Ge", "Si", "Si", "Si", "Si", "Si", "Ge", "Si", "Si", "Si", "Si", "Ge", "Ge", "Si", "Si", "Ge", "Si", "Si", "Si", "Si", "Si", "Ge", "Si", "Si", "Si", "Si", "Si", "Si", "Si", "Si", "Si", "Ge", "Ge", "Si", "Si", "Ge", "Ge", "Ge", "Ge", "Ge", "Si", "Ge", "Si", "Ge", "Si", "Ge", "Ge", "Ge", "Ge", "Ge", "Si", "Si", "Si", "Ge", "Ge", "Ge", "Ge", "Si", "Si", "Ge", "Ge", "Si", "Ge", "Si", "Ge", "Si", "Si", "Ge", "Ge", "Ge", "Si", "Ge", "Si", "Ge", "Si", "Si", "Si", "Ge", "Si", "Ge", "Ge", "Si"], "positions_A": [[0.004, 0.008, 0.691], [1.947, 7.756, 2.044], [1.967, 1.939, 3.381], [0.002, 1.931, 4.744], [0.004, 7.74, 6.189], [1.944, 0.024, 7.559], [1.944, 1.939, 8.907], [0.011, 1.937, 10.267], [0.024, 3.873, 0.664], [1.943, 3.882, 2.037], [1.944, 5.82, 3.403], [0.031, 5.826, 4.774], [0.025, 3.896, 6.16], [1.967, 3.855, 7.538], [1.947, 5.819, 8.914], [7.742, 5.822, 10.293], [3.875, 0.003, 0.685], [5.811, 0.023, 2.03], [5.79, 1.919, 3.407], [3.874, 1.955, 4.767], [3.875, 0.006, 6.167], [5.814, 7.755, 7.576], [5.816, 1.92, 8.933], [3.87, 1.933, 10.272], [3.856, 3.877, 0.659], [5.816, 3.854, 2.023], [5.815, 5.84, 3.431], [3.848, 5.802, 4.793], [3.855, 3.872, 6.14], [5.789, 3.883, 7.554], [5.812, 5.839, 8.94], [3.896, 5.826, 10.298], [0.004, 0.008, 11.643], [1.947, 7.756, 12.996], [1.967, 1.939, 14.334], [0.002, 1.931, 15.697], [0.024, 3.873, 11.617], [1.943, 3.882, 12.99], [1.944, 5.82, 14.356], [0.031, 5.826, 15.727], [3.875, 0.003, 11.638], [5.811, 0.023, 12.983], [5.79, 1.919, 14.359], [3.874, 1.955, 15.719], [3.856, 3.877, 11.612], [5.816, 3.854, 12.975], [5.815, 5.84, 14.383], [3.848, 5.802, 15.746], [7.734, 0.002, 17.158], [1.95, 7.728, 18.507], [1.943, 1.944, 19.912], [7.723, 1.941, 21.307], [0.005, 0.003, 22.749], [1.952, 0.028, 24.183], [1.969, 1.937, 25.598], [0.022, 1.939, 26.982], [0.003, 3.879, 17.141], [1.951, 3.911, 18.504], [1.968, 5.814, 19.934], [0.023, 5.816, 21.313], [7.733, 3.876, 22.768], [1.951, 3.853, 24.183], [1.966, 5.823, 25.603], [7.746, 5.82, 27.005], [3.904, 0.004, 17.111], [5.808, 0.023, 18.502], [5.814, 1.915, 19.885], [3.913, 1.941, 21.306], [3.874, 7.735, 22.714], [5.807, 7.751, 24.158], [5.788, 1.966, 25.567], [3.859, 1.94, 26.981], [3.877, 3.876, 17.095], [5.808, 3.853, 18.499], [5.79, 5.843, 19.908], [3.858, 5.816, 21.312], [3.905, 3.902, 22.734], [5.807, 3.886, 24.159], [5.792, 5.792, 25.574], [3.891, 5.82, 27.003], [7.734, 0.002, 28.385], [1.95, 7.728, 29.734], [1.943, 1.944, 31.14], [7.723, 1.941, 32.534], [0.003, 3.879, 28.369], [1.951, 3.911, 29.731], [1.968, 5.814, 31.161], [0.023, 5.816, 32.54], [3.904, 0.004, 28.339], [5.808, 0.023, 29.729], [5.814, 1.915, 31.112], [3.913, 1.941, 32.533], [3.877, 3.876, 28.322], [5.808, 3.853, 29.727], [5.79, 5.843, 31.135], [3.858, 5.816, 32.539]]}, "superlattice_after_relaxing": {"cell_A": [[7.758, 0.0, 0.0], [0.0, 7.758, 0.0], [0.0, 0.0, 33.27]], "symbols": ["Si", "Si", "Si", "Ge", "Ge", "Si", "Si", "Si", "Si", "Si", "Si", "Si", "Ge", "Si", "Ge", "Si", "Si", "Si", "Si", "Si", "Ge", "Si", "Si", "Si", "Si", "Ge", "Ge", "Si", "Si", "Ge", "Si", "Si", "Si", "Si", "Si", "Ge", "Si", "Si", "Si", "Si", "Si", "Si", "Si", "Si", "Si", "Ge", "Ge", "Si", "Si", "Ge", "Ge", "Ge", "Ge", "Ge", "Si", "Ge", "Si", "Ge", "Si", "Ge", "Ge", "Ge", "Ge", "Ge", "Si", "Si", "Si", "Ge", "Ge", "Ge", "Ge", "Si", "Si", "Ge", "Ge", "Si", "Ge", "Si", "Ge", "Si", "Si", "Ge", "Ge", "Ge", "Si", "Ge", "Si", "Ge", "Si", "Si", "Si", "Ge", "Si", "Ge", "Ge", "Si"], "positions_A": [[0.001, 0.001, 0.709], [1.952, 7.754, 2.04], [1.974, 1.94, 3.375], [-0.001, 1.931, 4.73], [0.004, 7.743, 6.19], [1.945, 0.027, 7.564], [1.945, 1.94, 8.914], [0.013, 1.939, 10.272], [0.023, 3.878, 0.666], [1.947, 3.883, 2.028], [1.944, 5.818, 3.401], [0.035, 5.826, 4.779], [0.026, 3.893, 6.161], [1.968, 3.852, 7.541], [1.948, 5.818, 8.919], [7.743, 5.821, 10.301], [3.875, -0.03, 0.673], [5.803, 0.005, 2.028], [5.781, 1.92, 3.386], [3.877, 1.957, 4.764], [3.876, 0.008, 6.17], [5.814, 7.756, 7.583], [5.815, 1.92, 8.942], [3.868, 1.934, 10.282], [3.853, 3.909, 0.641], [5.81, 3.872, 2.012], [5.814, 5.839, 3.446], [3.843, 5.8, 4.799], [3.854, 3.87, 6.143], [5.788, 3.882, 7.56], [5.812, 5.839, 8.949], [3.896, 5.826, 10.31], [0.006, 0.01, 11.642], [1.94, 7.755, 13.005], [1.961, 1.934, 14.347], [0.01, 1.93, 15.744], [0.026, 3.872, 11.628], [1.942, 3.883, 13.008], [1.94, 5.825, 14.373], [0.021, 5.829, 15.748], [3.874, 0.006, 11.65], [5.819, 0.031, 12.983], [5.799, 1.912, 14.379], [3.871, 1.929, 15.729], [3.854, 3.875, 11.626], [5.817, 3.848, 12.988], [5.821, 5.848, 14.375], [3.861, 5.829, 15.744], [7.748, -0.029, 17.13], [1.948, 7.726, 18.502], [1.938, 1.949, 19.895], [7.718, 1.942, 21.291], [0.004, 0.003, 22.738], [1.953, 0.029, 24.176], [1.97, 1.937, 25.596], [0.021, 1.942, 26.984], [0.005, 3.909, 17.093], [1.949, 3.911, 18.473], [1.97, 5.808, 19.919], [0.024, 5.814, 21.301], [7.73, 3.874, 22.759], [1.952, 3.851, 24.176], [1.967, 5.822, 25.602], [7.744, 5.818, 27.008], [3.892, 0.001, 17.1], [5.812, 0.012, 18.472], [5.82, 1.916, 19.848], [3.919, 1.942, 21.279], [3.875, 7.737, 22.699], [5.806, 7.75, 24.152], [5.787, 1.968, 25.565], [3.859, 1.942, 26.984], [3.877, 3.878, 17.062], [5.812, 3.866, 18.465], [5.789, 5.844, 19.895], [3.858, 5.814, 21.3], [3.907, 3.899, 22.721], [5.805, 3.886, 24.152], [5.79, 5.789, 25.571], [3.893, 5.817, 27.006], [7.728, 0.003, 28.387], [1.95, 7.727, 29.725], [1.944, 1.929, 31.143], [7.735, 1.927, 32.56], [0.003, 3.878, 28.38], [1.951, 3.912, 29.751], [1.966, 5.83, 31.168], [0.024, 5.831, 32.562], [3.909, 0.005, 28.339], [5.807, 0.028, 29.743], [5.812, 1.913, 31.143], [3.9, 1.93, 32.565], [3.876, 3.876, 28.334], [5.808, 3.849, 29.745], [5.79, 5.846, 31.148], [3.855, 5.829, 32.554]]}, "run_times": ["r²SCAN+rVV10 relaxation of a strained layer in VASP, 2 runs (32 atoms): 1,095 to 1,881 s each on 16 vCPUs (AMD EPYC, Intel Xeon).", "r²SCAN and HSE06 levels of a strained layer in VASP, 2 runs (32 atoms): 1,542 to 1,753 s each on 16 vCPUs (AMD EPYC).", "r²SCAN levels of a strained layer, without and with spin–orbit coupling, in VASP, 2 runs (32 atoms): 342 to 720 s each on 16 vCPUs (AMD EPYC, Intel Xeon).", "r²SCAN relaxation of the superlattice in VASP (96 atoms): 1,024 s on 60 vCPUs (AMD EPYC)."]}